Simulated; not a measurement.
{"formula": "C16H18Cl2N2O10Pd", "space_group": "P-1", "property": "spin–orbit splittings at the band edges", "method": {"name": "r²SCAN with spin–orbit coupling", "program": "dft", "known_error": "In our tests on 11 semiconductors with no atom heavier than tellurium, r²SCAN's split-off energies were typically 5% under the measured ones (in Carrier and Wei, arXiv:cond-mat/0403409), while its gaps are usually too narrow, and its spin splittings have had only one test against measurement (Sakano et al., arXiv:1205.3005)."}, "notes": ["The bands, and so the gap, were made self-consistent with spin–orbit coupling, with no atom moved.", "The crystal has an inversion, which with time reversal keeps every level twofold, so no band's spins are split.", "Coordinates of k are in the reciprocal axes of the conventional cell.", "The remaining notes are on the crystal's structure and ground state.", "In a crystal of molecules, the gap in r²SCAN+rVV10 was typically 35 to 45% narrower than by G₀W₀ in our tests."], "values": {"r²SCAN_gap_without_the_coupling_eV": 2.55, "r²SCAN_gap_with_the_coupling_eV": 2.52, "valence_top_at": "zone-boundary point k = (0, 0, 0.5)", "conduction_bottom_at": "Γ", "valence_spin_splitting_meV": 0, "valence_spin_splitting_coefficient_α_eV_Å": 0, "conduction_spin_splitting_meV": 0, "conduction_spin_splitting_coefficient_α_eV_Å": 0}, "structure": {"cell": {"a": 4.892, "b": 7.688, "c": 13.87, "alpha": 97.47, "beta": 99.86, "gamma": 99.15}, "sites": [["N", "2i", 0.0053, 0.1387, 0.8868], ["H", "2i", -0.0146, 0.0648, 0.4183], ["H", "2i", 0.0478, 0.3846, 0.664], ["H", "2i", 0.0899, 0.646, 0.561], ["H", "2i", -0.0014, 0.2916, 0.3214], ["H", "2i", 0.1403, 0.3933, 0.1091], ["H", "2i", 0.2622, 0.4197, 0.42], ["H", "2i", 0.3799, 0.0079, 0.1916], ["H", "2i", 0.394, 0.292, 0.9547], ["H", "2i", 0.4126, 0.1762, 0.5105], ["Pd", "1a", 0, 0, 0], ["C", "2i", 0.0333, 0.316, 0.7268], ["C", "2i", 0.0751, 0.3147, 0.4014], ["C", "2i", 0.1971, 0.8157, 0.2743], ["C", "2i", 0.2046, 0.9027, 0.1927], ["C", "2i", 0.2286, 0.2661, 0.8891], ["C", "2i", 0.2488, 0.3581, 0.8101], ["C", "2i", 0.4413, 0.8658, 0.3587], ["C", "2i", 0.5009, 0.4959, 0.8113], ["O", "2i", 0.1564, 0.1569, 0.4327], ["O", "2i", 0.3039, 0.486, 0.1065], ["O", "2i", 0.3412, 0.0385, 0.649], ["O", "2i", 0.4018, 0.7955, 0.4374], ["O", "2i", 0.4759, 0.4222, 0.2566], ["Cl", "2i", 0.2228, 0.8014, 0.9162]], "relaxed_in": "r²SCAN+rVV10", "starting_structure": "a measured one from the Crystallography Open Database"}, "ground_state": {"method": "r²SCAN+rVV10", "program": "dft", "energy_above_hull_meV_per_atom": 190, "magnetic_order": "none"}, "notes_on_the_results": {"notes": ["Without the coupling, the conduction edge at Γ has three levels within 257 meV. With it, the second pair of levels there lies 115 meV higher than the first, and the third 261 meV higher. The closest fit to one threefold level has a split-off energy of 38 meV. That doesn't count as a value, since unrelated levels can fit so small an energy by chance.", "Without the coupling, the valence edge isn't a threefold level that lies clear of the other bands, so it gets no split-off energy.", "The remaining notes are on the crystal's structure and ground state.", "Its volume ends 6% smaller than in the measured structure from which it began. The calculation leaves out thermal and zero-point expansion."]}, "run_times": {"this_property": ["r²SCAN single point, 2 runs (49 atoms): 8 s (24 k-points) and 22 s (96 k-points) on 16 vCPUs (AMD EPYC).", "r²SCAN single point with band energies, 2 runs (49 atoms, 24 k-points): 11 s (bands at 29 k-points) and 20 s (bands at 124 k-points) on 16 vCPUs (AMD EPYC).", "r²SCAN+SOC single point with band energies (49 atoms, 24 k-points, with a search for the band edges over many further k-points): 23 s on 16 vCPUs (AMD EPYC).", "Together these used 22 vCPU-minutes."]}}